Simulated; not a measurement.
{"formula": "TiPt6Zn5", "space_group": "C2/m", "property": "relaxed structure and formation energy", "method": {"name": "r²SCAN", "program": "our DFT code", "known_error": "On alloys and other crystals with few anions or none in our tests, it missed measured formation enthalpies by 0.05 eV per atom and volumes by 1.5% on average. Its competing phases and elements may have used any of our builds. Put on one zero, their energies agreed within 0.13 meV per atom in nine of ten, but about one magnetic run in fifty ended in another state."}, "notes": ["A learned potential took the relaxation's first steps, and DFT finished it. No distortion of lower symmetry was looked for, except any that an order of spins or orbitals brings, so the crystal may be unstable against one.", "The values with spin–orbit coupling rest on a further run, with no atom moved. All the others leave it out. In our tests on six compounds, our DFT code and VASP differed by 0.01 eV per atom on average in the coupling's effect on the formation energy.", "The hull is built from a list of measured and predicted phases of these elements, in the same method. Most of those were relaxed by a learned potential and then loosely by DFT, which in a few left the potential's cell as it was.", "In our tests the cohesive energies of 22 transition metals missed by 0.4 eV per atom on average, and a compound carries its elements' errors in proportion.", "The states at the Fermi level are averaged over about 0.1 eV.", "A label such as Pt1 counts that element's sites, in the structure's order.", "The formation energy is relative to ω-Ti (lower in r²SCAN than its usual form), fcc Pt and hcp Zn.", "Our list of phases has no other structure of this formula, so none was compared."], "values": {"formation_energy_eV_per_atom": -0.72, "energy_above_hull_meV_per_atom": 3, "cohesive_energy_eV_per_atom": 4.56, "band_gap_eV": 0.0, "states_at_fermi_level_per_eV_per_atom": 0.24, "unenhanced_sommerfeld_coefficient_mJ_per_K2_per_mol_of_atoms": 0.57, "density_g_per_cm3": 14.88, "volume_Å3_per_atom": 14.37, "magnetic_order": "none", "formation_energy_with_spin_orbit_eV_per_atom": -0.692, "band_gap_with_spin_orbit_eV": 0.0, "states_at_fermi_level_with_spin_orbit_per_eV_per_atom": 0.25, "dimensions_of_bonding": 3, "is_polar": false, "nearest_neighbours_Å": {"Pt–Zn": 2.65, "Ti–Pt": 2.66}, "neighbours": {"Ti": "8 Pt (4 at 2.66 and 4 at 2.69 Å) and 4 Zn (2 at 2.84 and 2 at 2.88 Å) [cuboctahedron]", "Pt1": "6 Zn (2 at 2.67, 2 at 2.68 and 2 at 2.69 Å), 2 Ti at 2.69 Å and 4 Pt (1 at 2.81 and 3 at 2.87 Å) [cuboctahedron]", "Pt2": "7 Zn at 2.65 to 2.73 Å, 1 Ti at 2.66 Å and 4 Pt at 2.80 to 2.87 Å [cuboctahedron]", "Zn1": "8 Pt (4 at 2.65 and 4 at 2.68 Å), 2 Ti at 2.84 Å and 2 Zn at 2.91 Å [cuboctahedron]", "Zn2": "8 Pt at 2.67 to 2.73 Å, 3 Zn (1 at 2.76 and 2 at 2.84 Å) and 1 Ti at 2.88 Å [cuboctahedron]", "Zn3": "8 Pt (2 at 2.68, 4 at 2.69 and 2 at 2.70 Å) and 4 Zn (1 at 2.76, 2 at 2.84 and 1 at 2.91 Å) [cuboctahedron]"}, "lowest_mixture_of_other_formulas": [{"formula": "PtZn", "space_group": "P4/mmm", "share_of_atoms": 0.667, "formation_energy_eV_per_atom": -0.632, "structure_is_from": "the Materials Project"}, {"formula": "TiPt2Zn", "space_group": "I4/mmm", "share_of_atoms": 0.333, "formation_energy_eV_per_atom": -0.906, "structure_is_from": "our own calculations"}], "energy_above_that_mixture_meV_per_atom": 3}, "structure": {"cell": {"a": 13.408, "b": 5.683, "c": 4.558, "beta": 96.86}, "sites": [["Ti", "2a", 0, 0, 0], ["Pt", "4h", 0, 0.2524, 0.5], ["Pt", "8j", 0.1653, 0.2512, 0.1527], ["Zn", "2b", 0, 0.5, 0], ["Zn", "4i", 0.1657, 0, 0.6514], ["Zn", "4i", 0.3309, 0, 0.3446]], "relaxed_in": "r²SCAN", "before_relaxation": {"source": "a calculated one from the Alexandria database", "space_group": "C2/m", "cell": {"a": 13.526, "b": 5.72, "c": 4.616, "beta": 96.35}, "sites": [["Ti", "2a", 0, 0, 0], ["Pt", "4h", 0, 0.2517, 0.5], ["Pt", "8j", 0.1651, 0.2508, 0.1529], ["Zn", "2b", 0, 0.5, 0], ["Zn", "4i", 0.1657, 0, 0.6526], ["Zn", "4i", 0.3311, 0, 0.3442]]}}, "notes_on_the_results": {"notes": ["The relaxed crystal is itself among the listed phases, one from Alexandria.", "No lower state came from starting with parallel or opposed spins."]}, "run_times": {"relaxation_and_ground_state": ["The learned potential PET-MAD, first guess at the structure, which DFT may not use (12 atoms): 11 s on 4 vCPUs (AMD EPYC).", "Our DFT code, r²SCAN single point, 4 runs (12 atoms): from 15 s (192 k-points, light settings) to 17 s (240 k-points, light settings) on 4 vCPUs (AMD EPYC), summing to 65 s.", "Our DFT code, r²SCAN single point, 8 runs: from 10 s (12 atoms, 192 k-points, spin-polarised, light settings) to 36 s (24 atoms, 120 k-points, spin-polarised, light settings) on 16 vCPUs (AMD EPYC), summing to 2.9 min.", "Our DFT code, r²SCAN relaxation (12 atoms, 216 k-points, 4 steps): 11 s on 16 vCPUs (AMD EPYC).", "Our DFT code, r²SCAN single point with band energies (12 atoms, 270 k-points, bands at 320 k-points): 15 s on 16 vCPUs (AMD EPYC).", "Our DFT code, r²SCAN single point with density of states (12 atoms, 135 k-points, 1,080-point k-mesh for the density of states): 18 s on 16 vCPUs (AMD EPYC).", "Our DFT code, r²SCAN+SOC single point with density of states (12 atoms, 135 k-points, 1,080-point k-mesh for the density of states): 57 s on 16 vCPUs (AMD EPYC).", "Together these used 78 vCPU-minutes."]}}